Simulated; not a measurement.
{"material": "amorphous SiO₂/largely crystalline HfO₂ with an oxide layer of 50% Ga and 50% In, at 10.9×10¹⁴ cations/cm²", "family": "thinner and thicker dipole layers between amorphous silica and largely crystalline hafnia", "design": {"dopant": "In", "codopant": "Ga", "share": 50, "cations": 12}, "added_cations_1e14_per_cm2": {"Ga": 5.44, "In": 5.44}, "method": "Learned potentials made this structure. NEP89 quenched the two films, and PET-MAD relaxed them, and then, with every mass set to 25 u, melted the middle of the stack at 5000 K, held it at 3200 K for 4.5 ps, cooled it to 1400 K in 9 ps and then to 100 K, and relaxed it. r²SCAN at 500 eV (PAW, Γ point, dipole correction) then relaxed it for up to 12 steps, towards 0.12 eV/Å. Atoms tagged 0 stayed where the potentials put them, and those tagged 2 moved as one body. The undoped stacks' and crystalline oxides' values were calculated beforehand in the DFT code, with the same PAW files. A threshold shift is the vacuum step of a blank, which is the same stack with a layer of HfO₂, less this stack's. The blank's layer has as many cations as this one. What HSE06 adds to the blank is taken from a blank with eight. No cell was tested for whether bonds still join the silica to the hafnia.", "check_against_measurements": "At this dose the method failed its check. With La, Al and Y, mean shifts from the blank were 0.37 V off, where predicting no shift gives 0.29, though the three came out in the measured order. From the stack with no layer, which wasn't the check's zero, they were 0.20 V off. The measured values were interpolated or scaled from other doses, and the other elements and quantities are unchecked at this one. No measured shift was compared for Ga. No measured shift was compared for In.", "limits": "There is no silicon channel, gate metal or fixed charge, and the layer was put at the interface by hand. The potentials have no explicit long-range electrostatics. PET-MAD's energies favour large dipoles more than r²SCAN's do, so it probably exaggerates differences between layers. The slab's free faces can set its gap. The melt's height is fixed by an assumed volume for each oxide, which the added thickness mostly repeats.", "note": "This is one small glass. Its step scatters from glass to glass by 0.6 to 1.2 V, depending on the layer, so only the mean of many is a prediction. A state's shares are as the DFT code divides it among the atoms, and another division would give other shares.", "zero_of_the_shifts": "The blank only adds HfO₂ to HfO₂, which should shift nothing, yet its vacuum step lies 0.41 ± 0.05 V from that of the stack with no layer, for an unknown cause. So the zero of these shifts is unsure by about that much, and those from the blank were mostly more negative than the measured ones. This layer's mean shift is negative from the blank and positive from the stack with no layer, so the calculation doesn't show which way it moves a threshold.", "threshold_shift_of_all_cells_V": {"mean": -0.045, "standard_error": 0.074, "cells": 126, "mean_from_the_stack_with_no_layer": 0.359}, "r2SCAN": {"vacuum_step_hafnia_less_silica_eV": -2.026, "slab_gap_eV": 2.829, "highest_filled_state_shares": {"O": 0.96, "Si": 0.0, "Hf": 0.0, "In": 0.03, "Ga": 0.01}, "lowest_empty_state_shares": {"O": 0.56, "Si": 0.03, "Hf": 0.05, "In": 0.27, "Ga": 0.08}, "threshold_shift_V": 0.68, "largest_force_left_eV_per_angstrom": 0.128, "dopants": {"Ga": {"effective_coordination_number": 4.25, "oxygen_bond_angstrom": 1.874, "share_of_its_oxygens_on_Si": 0.29, "share_of_its_oxygens_on_Hf": 0.5}, "In": {"effective_coordination_number": 4.66, "oxygen_bond_angstrom": 2.133, "share_of_its_oxygens_on_Si": 0.52, "share_of_its_oxygens_on_Hf": 0.4}}, "Si_O_Si_bridges": 39, "oxygens_on_one_Si": 18, "O_O_bonds": 0}, "HSE06_on_that_structure": {"vacuum_step_hafnia_less_silica_eV": -2.147, "slab_gap_eV": 3.94}, "structure_from_the_learned_potentials": {"cell_angstrom": [10.5, 10.5, 30.0], "elements": "O Si Si Si O O O Si O O O O O O O Si O O Si Si O O Si O O Si O O Si O Si O Si O Si O O O Si O O O O O Si Si O O O Si O O O O Si O O Si O O O O O Si O Si O Si Si Si O O O O Hf O O O Hf Hf O Hf O Hf Hf O O Hf O O O O Hf O O O O Hf Hf O O O Hf O O Hf O O O O Hf O Hf Hf O O Hf Hf Hf O O O O O O O O O Hf O O Hf Hf Hf Hf O O O O Hf O O O O In O O Ga O In Ga O O Ga O In In O O O O O O O Ga O O O O Ga In O Ga In", "tags": "000101011001010100111011011100010111100000010000100101010111101011000101121212111112222212121112122222221121222112121211212212111121221211222111111111111111111111111111111111", "positions_angstrom": [[7.743, 0.365, 5.631], [9.655, 6.299, 8.249], [7.18, 1.645, 6.506], [8.372, 5.758, 10.888], [1.966, 5.513, 5.833], [2.748, 3.914, 9.825], [10.245, 7.582, 7.464], [2.695, 9.353, 10.342], [9.695, 0.288, 10.134], [6.762, 8.245, 5.436], [7.498, 1.3, 8.084], [3.132, 7.764, 13.3], [8.402, 5.485, 7.599], [5.702, 5.835, 18.805], [0.429, 5.288, 8.171], [0.968, 6.899, 16.773], [3.124, 0.401, 6.857], [3.268, 7.054, 7.595], [1.954, 7.187, 12.286], [2.989, 4.365, 11.38], [5.584, 7.202, 12.12], [9.973, 4.476, 5.879], [5.404, 6.025, 11.008], [4.574, 6.589, 9.74], [5.882, 6.712, 7.424], [6.961, 3.775, 15.215], [8.862, 9.508, 12.309], [7.212, 10.084, 10.245], [1.796, 0.036, 7.727], [5.55, 1.588, 6.306], [4.544, 6.226, 8.182], [2.113, 7.963, 10.894], [3.195, 3.532, 8.274], [9.208, 6.612, 9.761], [1.16, 2.467, 12.805], [7.095, 4.681, 13.868], [9.018, 4.352, 11.209], [1.057, 1.199, 8.622], [6.973, 10.341, 8.633], [4.412, 6.795, 5.297], [4.245, 4.676, 7.799], [9.366, 8.758, 5.445], [4.045, 2.17, 8.382], [4.562, 4.757, 11.59], [7.913, 9.271, 6.025], [8.308, 4.665, 6.202], [7.144, 5.593, 5.398], [2.264, 9.379, 8.772], [1.791, 0.061, 10.964], [2.872, 6.86, 6.017], [5.365, 10.351, 8.275], [6.82, 5.535, 10.428], [7.734, 9.245, 7.674], [4.213, 9.61, 10.752], [6.051, 6.814, 5.812], [0.535, 2.138, 11.321], [7.751, 3.126, 6.176], [8.506, 0.119, 11.224], [8.401, 10.299, 15.98], [1.771, 6.622, 18.202], [8.27, 6.728, 12.188], [1.903, 3.441, 7.262], [7.417, 2.276, 14.741], [0.908, 4.65, 6.739], [3.874, 9.215, 15.383], [3.461, 7.7, 14.887], [0.64, 10.018, 6.756], [0.274, 8.526, 6.265], [4.538, 0.976, 7.424], [0.665, 0.958, 10.215], [1.712, 7.989, 5.627], [4.277, 7.542, 17.443], [6.004, 2.694, 18.924], [2.194, 5.786, 22.882], [2.135, 0.599, 19.095], [10.167, 2.29, 22.675], [8.928, 7.599, 20.166], [2.195, 9.286, 22.885], [4.774, 2.29, 20.549], [4.821, 5.852, 20.649], [1.096, 0.465, 17.216], [2.139, 4.054, 19.076], [8.218, 5.412, 19.014], [3.66, 9.285, 24.282], [6.325, 0.542, 23.18], [7.44, 2.293, 22.883], [4.912, 5.791, 22.698], [6.325, 7.54, 23.181], [0.661, 0.626, 21.006], [4.955, 0.539, 24.655], [0.86, 4.02, 21.073], [7.771, 4.042, 24.699], [10.155, 9.267, 20.508], [8.754, 3.922, 20.993], [10.283, 2.581, 16.389], [7.437, 9.291, 22.885], [3.137, 1.958, 15.938], [3.66, 2.284, 24.282], [8.917, 2.29, 24.263], [10.209, 7.54, 24.63], [7.769, 0.543, 24.698], [10.166, 5.789, 22.675], [3.659, 5.785, 24.28], [4.912, 9.29, 22.699], [0.808, 7.3, 20.989], [5.206, 9.24, 17.238], [2.512, 7.534, 24.699], [9.17, 10.431, 19.329], [2.512, 4.035, 24.698], [4.956, 7.536, 24.656], [1.08, 0.535, 23.163], [6.225, 7.38, 21.006], [9.592, 4.231, 17.289], [1.08, 4.035, 23.16], [8.867, 2.659, 18.755], [2.512, 0.534, 24.703], [9.801, 5.653, 20.541], [8.917, 5.789, 24.263], [4.74, 5.715, 16.963], [6.05, 4.078, 21.038], [10.211, 4.037, 24.631], [4.757, 6.64, 15.054], [10.208, 0.54, 24.631], [4.956, 4.038, 24.656], [8.643, 7.473, 14.634], [4.913, 2.292, 22.699], [3.45, 0.584, 20.778], [6.156, 9.12, 19.084], [4.79, 9.548, 20.515], [3.89, 10.069, 18.519], [2.195, 2.284, 22.884], [7.218, 7.316, 19.107], [1.08, 7.536, 23.16], [8.916, 9.289, 24.263], [10.122, 2.439, 20.534], [7.439, 5.79, 22.883], [3.498, 4.33, 20.494], [3.312, 4.537, 17.518], [7.77, 7.54, 24.697], [6.325, 4.041, 23.181], [10.165, 9.29, 22.675], [1.315, 9.253, 19.37], [7.169, 7.908, 17.138], [3.704, 7.613, 20.433], [9.437, 0.856, 17.483], [5.37, 0.738, 13.386], [6.531, 9.072, 14.036], [1.308, 1.712, 15.83], [3.452, 2.281, 18.88], [5.569, 9.417, 12.199], [9.401, 7.931, 12.981], [2.154, 7.167, 15.678], [1.02, 2.352, 19.073], [8.712, 8.445, 16.157], [0.201, 4.851, 18.935], [4.776, 2.333, 17.19], [6.761, 6.844, 13.863], [5.654, 0.576, 16.317], [0.24, 5.514, 16.364], [0.599, 7.478, 13.045], [1.61, 1.256, 13.939], [5.494, 3.911, 15.958], [5.988, 0.648, 21.036], [10.335, 8.057, 16.955], [2.078, 7.627, 19.636], [7.983, 1.416, 11.983], [2.116, 5.629, 11.882], [10.494, 3.206, 13.605], [2.591, 3.179, 12.44], [7.415, 3.75, 19.6], [3.654, 0.652, 14.415], [7.896, 4.432, 16.361], [6.816, 0.402, 14.764], [8.582, 3.181, 12.796]]}, "structure_after_r2SCAN": {"cell_angstrom": [10.5, 10.5, 30.0], "elements": "O Si Si Si O O O Si O O O O O O O Si O O Si Si O O Si O O Si O O Si O Si O Si O Si O O O Si O O O O O Si Si O O O Si O O O O Si O O Si O O O O O Si O Si O Si Si Si O O O O Hf O O O Hf Hf O Hf O Hf Hf O O Hf O O O O Hf O O O O Hf Hf O O O Hf O O Hf O O O O Hf O Hf Hf O O Hf Hf Hf O O O O O O O O O Hf O O Hf Hf Hf Hf O O O O Hf O O O O In O O Ga O In Ga O O Ga O In In O O O O O O O Ga O O O O Ga In O Ga In", "tags": "000101011001010100111011011100010111100000010000100101010111101011000101121212111112222212121112122222221121222112121211212212111121221211222111111111111111111111111111111111", "positions_angstrom": [[7.743, 0.365, 5.631], [9.655, 6.299, 8.249], [7.18, 1.645, 6.506], [8.337, 5.562, 10.765], [1.966, 5.513, 5.833], [2.754, 3.879, 9.815], [10.245, 7.582, 7.464], [2.536, 9.286, 10.354], [9.534, 0.425, 10.043], [6.762, 8.245, 5.436], [7.498, 1.3, 8.084], [3.19, 7.679, 13.04], [8.402, 5.485, 7.599], [5.636, 5.669, 18.457], [0.429, 5.288, 8.171], [0.964, 6.899, 16.421], [3.124, 0.401, 6.857], [3.268, 7.054, 7.595], [1.935, 7.077, 12.162], [3.013, 4.3, 11.357], [5.692, 7.2, 11.975], [9.973, 4.476, 5.879], [5.414, 5.981, 10.94], [4.539, 6.586, 9.734], [5.882, 6.712, 7.424], [6.889, 3.758, 15.027], [8.951, 9.175, 11.966], [7.13, 10.085, 10.26], [1.796, 0.036, 7.727], [5.55, 1.588, 6.306], [4.544, 6.226, 8.182], [1.995, 7.826, 10.751], [3.195, 3.532, 8.274], [9.208, 6.532, 9.769], [1.146, 2.446, 12.685], [7.01, 4.6, 13.654], [8.884, 4.085, 10.97], [1.057, 1.199, 8.622], [6.973, 10.341, 8.633], [4.412, 6.795, 5.297], [4.245, 4.676, 7.799], [9.366, 8.758, 5.445], [4.045, 2.17, 8.382], [4.564, 4.751, 11.589], [7.913, 9.271, 6.025], [8.308, 4.665, 6.202], [7.144, 5.593, 5.398], [2.264, 9.379, 8.772], [1.498, -0.111, 10.964], [2.872, 6.86, 6.017], [5.365, 10.351, 8.275], [6.78, 5.45, 10.293], [7.734, 9.245, 7.674], [3.995, 9.646, 10.865], [6.051, 6.814, 5.812], [0.554, 2.171, 11.194], [7.751, 3.126, 6.176], [8.503, -0.022, 11.206], [8.413, 10.293, 15.738], [1.741, 6.642, 17.833], [8.329, 6.404, 12.144], [1.903, 3.441, 7.262], [7.394, 2.261, 14.624], [0.908, 4.65, 6.739], [3.866, 9.158, 15.105], [3.514, 7.634, 14.618], [0.64, 10.018, 6.756], [0.274, 8.526, 6.265], [4.538, 0.976, 7.424], [0.564, 0.938, 10.159], [1.712, 7.989, 5.627], [4.321, 7.485, 17.157], [5.97, 2.548, 18.622], [2.163, 5.623, 22.55], [2.112, 0.435, 18.803], [10.136, 2.127, 22.344], [8.905, 7.572, 19.743], [2.164, 9.123, 22.553], [4.752, 2.126, 20.239], [4.785, 5.675, 20.314], [1.055, 0.371, 16.945], [2.067, 3.817, 18.904], [8.205, 5.312, 18.745], [3.63, 9.122, 23.95], [6.294, 0.379, 22.848], [7.409, 2.13, 22.551], [4.882, 5.628, 22.366], [6.294, 7.377, 22.849], [0.734, 0.452, 20.756], [4.925, 0.376, 24.323], [0.81, 3.892, 20.74], [7.74, 3.879, 24.367], [10.108, 9.166, 20.22], [8.741, 3.728, 20.647], [10.349, 2.582, 16.148], [7.407, 9.128, 22.554], [3.137, 1.864, 15.648], [3.63, 2.121, 23.95], [8.886, 2.127, 23.931], [10.179, 7.377, 24.298], [7.738, 0.38, 24.366], [10.135, 5.626, 22.343], [3.628, 5.622, 23.948], [4.881, 9.127, 22.367], [0.767, 7.159, 20.674], [5.258, 9.172, 16.928], [2.482, 7.371, 24.367], [9.237, 10.69, 19.267], [2.482, 3.872, 24.366], [4.925, 7.373, 24.324], [1.05, 0.372, 22.831], [6.201, 7.192, 20.673], [9.59, 4.238, 16.952], [1.05, 3.872, 22.829], [8.81, 2.62, 18.361], [2.481, 0.372, 24.371], [9.801, 5.46, 20.216], [8.886, 5.626, 23.931], [4.534, 5.616, 16.692], [6.052, 3.939, 20.714], [10.18, 3.874, 24.299], [4.803, 6.581, 14.798], [10.177, 0.377, 24.299], [4.925, 3.876, 24.325], [8.627, 7.373, 14.455], [4.882, 2.129, 22.368], [3.441, 0.432, 20.482], [6.162, 9.012, 18.801], [4.762, 9.393, 20.191], [3.884, 9.937, 18.227], [2.164, 2.121, 22.553], [7.173, 7.186, 18.772], [1.049, 7.373, 22.829], [8.885, 9.126, 23.931], [9.961, 2.116, 20.189], [7.408, 5.627, 22.552], [3.505, 4.108, 20.262], [3.146, 4.43, 17.323], [7.74, 7.377, 24.365], [6.294, 3.878, 22.849], [10.135, 9.127, 22.344], [1.232, 9.124, 19.062], [7.199, 7.887, 16.853], [3.663, 7.446, 20.118], [9.414, 0.87, 17.196], [5.358, 0.738, 13.139], [6.584, 9.079, 13.851], [1.316, 1.629, 15.6], [3.4, 2.123, 18.583], [5.6, 9.389, 12.013], [9.44, 7.683, 12.812], [2.253, 6.989, 15.394], [0.935, 2.153, 18.834], [8.734, 8.46, 15.878], [0.236, 4.782, 18.582], [4.748, 2.216, 16.903], [6.766, 6.775, 13.734], [5.662, 0.506, 16.041], [0.141, 5.571, 16.014], [0.654, 7.392, 13.035], [1.536, 1.16, 13.73], [5.409, 3.874, 15.747], [5.978, 0.485, 20.718], [10.418, 8.135, 16.547], [2.033, 7.511, 19.327], [8.066, 1.104, 12.27], [2.064, 5.509, 11.835], [10.486, 3.219, 13.461], [2.628, 3.094, 12.4], [7.382, 3.636, 19.25], [3.61, 0.578, 14.09], [7.826, 4.447, 16.143], [6.828, 0.408, 14.459], [8.557, 3.079, 12.691]]}, "run_times": ["melt and quench of 2 cells with the learned potential PET-MAD, 64 runs (174 atoms): 2,272 to 5,808 s each on 4 vCPUs (AMD EPYC, Intel Xeon).", "r²SCAN relaxation, 127 runs (174 atoms): 98 to 1,355 s each on 16 vCPUs (AMD EPYC, Intel Xeon).", "HSE06 single point, 4 runs (174 atoms): 565 to 763 s each on 16 vCPUs (AMD EPYC)."]}